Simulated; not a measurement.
{"formula": "In6MoO12", "space_group": "R-3", "property": "point defect", "of": {"defect": "In vacancy"}, "method": {"name": "HSE06 supercell at one k-point, with the atoms held where r²SCAN left them after a search in PBEsol, and corrected for its size", "program": "VASP 6.6.1, with our DFT code for the band gap and the permittivities, and pydefect 0.10.1 for the correction"}, "notes": ["Charges from +3 to −3 were calculated, in a supercell of 76 atoms whose images lie 9.5 Å apart. There, at one mean-value k-point, away from Γ, VASP relaxed 67 defect structures with PBEsol, and then, with r²SCAN, the best at each charge that the defect held. A relaxation stops, often at its first step in the second functional, once it is predicted to gain under 4 meV more in the first or 8 meV in the second, and that gain is counted. One that runs out of steps may have up to 50 meV left. The size correction (after Kumagai and Oba) uses a static permittivity of 21 to 99 by axis.", "At a charge of −1 or above, the vacancy's holes can bond the anions around it in many ways. So further starting structures brought those anions together, or moved one towards the empty site. The most promising new structures, if any, were also relaxed in r²SCAN, and count where it finds them clearly lower. A still lower one isn't ruled out.", "Each charge's spin was chosen at a k-point that splits degenerate levels, and in PBEsol unless another came close there, so a higher one may be the true one. Only the nearest neighbours are listed, so longer bonds may be left out.", "In such a compound of Mo, HSE06's gap may be too wide as well as too narrow, and the levels' depths err with it.", "The remaining notes are on the crystal's structure and ground state.", "The gap in r²SCAN is typically 20 to 30% too narrow, by our tests."], "caution": "Some of these results are doubtful; see the notes after them.", "values": {"host_band_gap_eV": 3.67, "stable_charges": [2, 1, -3], "further_charges_may_be_stable": true, "transition_levels": [{"charges": "+2/+1", "above_valence_band_eV": null, "below_conduction_band_eV": null}, {"charges": "+1/-3", "above_valence_band_eV": 1.82, "below_conduction_band_eV": 1.85}]}, "structure": {"cell": {"a": 9.508, "c": 8.951}, "sites": [["In", "18f", 0.0336, 0.2497, 0.6445], ["Mo", "3a", 0, 0, 0], ["O", "18f", 0.0172, 0.1768, 0.8814], ["O", "18f", 0.0195, 0.2187, 0.3946]], "relaxed_in": "r²SCAN", "starting_structure": "a calculated one from the Alexandria database"}, "ground_state": {"method": "r²SCAN", "program": "our DFT code", "energy_above_hull_meV_per_atom": 32, "magnetic_order": "none"}, "notes_on_the_results": {"notes": ["VASP then ran HSE06 on seven of the defect's structures and on the perfect cell, with the atoms held. Those are the states that were stable in r²SCAN or might become so. The valence-band top is the perfect cell's highest level, moved by r²SCAN's step from its k-point to the true top, and the gap of 3.7 eV is HSE06's by our DFT code.", "A hybrid can put a charge's structures and spins in another order than r²SCAN does, and tends to favour bonds between anions. So any other one that r²SCAN had relaxed was to be repeated too, if by r²SCAN's differences of energy it would come within 0.2 eV of being stable in HSE06, within 0.5 eV at a charge that HSE06 hadn't yet run, or within 0.8 eV where it has more such bonds than r²SCAN's choice. That added two runs, at a charge of +3 and +1, but none of them changes the stable states. One further state at a charge of +3 was left out, since r²SCAN holds its carriers only loosely. It is probably stable all the same.", "As the Fermi level rises through the gap, the defect's charge seems to go from +2 to +1, then −3. (+1/−3) lies 1.82 eV above the valence-band top and 1.85 eV below the conduction-band bottom. It takes more than one electron at once (negative U), and there the charge 0 lies 0.13 eV higher, −1 lies 0.56 eV higher and −2 lies 0.42 eV higher.", "At a charge of −3, its 6 nearest O (at first 2.07 to 2.29 Å away) move by 0.1 to 0.3 Å outwards. At a charge of +1, with two unpaired electrons and 92% of the atoms' spin on two O, one O atom nearby moves 1.5 Å towards the site, and then has 1 O at 1.23 Å. At a charge of +2, with one unpaired electron and 92% of the atoms' spin on three O, one O atom nearby moves 2.2 Å, into the empty site, and then has 2 O at 1.35 to 1.38 Å.", "At a charge of +2, HSE06 leaves a force of 1.8 eV/Å, net of any in the perfect cell, on an atom, so that state might gain up to some tenths of an eV by relaxing.", "The study in r²SCAN has these doubts, which the hybrid hasn't tested. With the Fermi level at the valence-band top, Mo on In's site and a distant vacancy of Mo together may cost less, so there this vacancy may turn into such a pair.", "At one or more charges, the potentials at the distant atoms, on which the correction for the supercell's size is aligned, disagree among themselves. So that correction is unusually uncertain there, and the values that it's likeliest to spoil aren't given."], "on_the_method": {"known_error": "This sort of defect wasn't checked systematically, but donors' levels deeper than 0.1 eV were 0.3 eV from measured ones on average, and anion vacancies' 0.5 eV."}}, "run_times": {"this_property": ["Our DFT code, r²SCAN single point (19 atoms, 54 k-points): 9 s on 4 vCPUs (Intel Xeon 6975P-C).", "Our DFT code, HSE06 single point with band energies (19 atoms, 54 k-points, bands at 3 k-points): 57 s on 16 vCPUs (AMD EPYC).", "Our DFT code, r²SCAN single point with band energies (19 atoms, 100 k-points, bands at 4 k-points): 5 s on 16 vCPUs (Intel Xeon).", "Our DFT code, r²SCAN DFPT Γ-point phonons, permittivity and Born charges with their ground state (19 atoms, 81 k-points, further k-points of its own for the field's response): 62 s on 16 vCPUs (AMD EPYC).", "Our DFT code, r²SCAN DFPT Γ-point phonons with their ground state (19 atoms, 275 k-points): 84 s on 16 vCPUs (AMD EPYC).", "pydefect, finite-size charge corrections, 92 runs: 2 to 7 s each on 4 vCPUs, summing to 3.9 min.", "Its runs, timed or not, include those on the perfect crystal, and the semilocal search for the defect's structures."]}}